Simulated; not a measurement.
{"formula": "UHCl2", "space_group": "P6_3/mmc", "property": "one free layer's structure and bands, and the energy to peel it off the crystal", "method": {"name": "r²SCAN+rVV10, with HSE06 for the gap that is marked so", "program": "dft", "known_error": "Layers with moments or a Hubbard U are all but untested against measurement, and in our tests of r²SCAN+rVV10 on others its exfoliation energies lay within the wide scatter of measurements for three crystals and 35% under the one measurement for a fourth, the gaps of 11 monolayers were on average a fifth narrower than tunnelling spectra give on a substrate (which itself narrows them), and the ionisation energies of three dichalcogenides were within 0.15 eV of the usual values on a substrate, so that with the narrow gaps their affinities came out 0.4 to 0.6 eV too large, while wide-gap BN's ionisation energy was 1.5 eV too small. Those tests were all without HSE06."}, "notes": ["The gap is called direct or indirect in the zone of the layer's magnetic cell.", "X lies along the layer's a, and Y along its b.", "The f electrons may fill other orbitals in each run in HSE06 or with spin–orbit coupling, which isn't checked, so those gaps are less sure.", "The layer's other figures leave out spin–orbit coupling.", "The free layer keeps the order of spins that it has within the crystal, and no other was tried.", "The crystal's spins or orbitals distort it. The bulk structure given here averages that out, but the layer keeps it, and its strain and contacts are counted from the distorted crystal.", "The shortest contact between the crystal's layers is Cl–Cl.", "The layer was relaxed with about 14 Å of vacuum between its images, keeping its symmetry, and wasn't tested for distortions or unstable vibrations. Its cell is converged to about 0.3% by its stress, with any steps made between relaxations in fixed cells.", "The space group and the ground state are the bulk crystal's, as are the sizes of the errors in the later notes, though their warnings about the method hold for the layer too.", "The remaining notes are on the crystal's structure and ground state.", "A partly filled 5f shell has several states in r²SCAN, and a calculation can end in one that is up to 0.1 eV per atom above the lowest, with another gap and another ranking of the magnetic orders.", "The ground state's moments on uranium are the spins alone, without the orbital moments that spin–orbit coupling brings. The real moments on uranium, and their order, may be quite different, or they may vanish.", "r²SCAN puts the filled 5f levels of uranium too high and the empty ones too low, so the real gap may be much wider than r²SCAN's, as it was by 1.5 to 2 eV in our tests of three dioxides.", "With spin–orbit coupling a gap in r²SCAN+rVV10 is usually too narrow, so it needn't be nearer the real one than the gap without.", "r²SCAN+rVV10 can choose the wrong magnetic order, or give one to a crystal that really has none."], "caution": "Some of these results are doubtful; see the notes after them.", "values": {"exfoliation_energy_meV_per_Å2": 13.2, "exfoliation_energy_meV_per_atom": 44, "layer_band_gap_eV": 1.34, "layer_gap_is_direct": null, "layer_least_direct_gap_eV": 1.34, "layer_least_direct_gap_at": "S", "layer_band_gap_hse06_eV": 2.5, "layer_ionisation_energy_eV": 4.46, "layer_electron_affinity_eV": 3.12, "layer_magnetic_order": "antiferromagnetic", "layer_thickness_between_outermost_nuclei_Å": 3.58, "layer_strain_when_freed_percent": 0.0, "layer_spacing_in_the_crystal_Å": 6.45, "shortest_contact_between_layers_Å": 3.65}, "structure": {"free_layer": {"layer_group_in_its_standard_setting": "cm2m", "cell": {"a": 3.924, "b": 6.766, "gamma": 90.0}, "columns": ["element", "x", "y", "height_Å", "moment_within_its_sphere_μB"], "atoms": [["U", 0.0, 0.3323, 0.0, -2.3], ["U", 0.5, 0.8323, 0.0, 2.3], ["H", 0.0, 0.6676, 0.0, 0.01], ["H", 0.5, 0.1676, 0.0, -0.01], ["Cl", 0.0, 0.0028, -1.792, 0.0], ["Cl", 0.5, 0.5028, -1.792, 0.0], ["Cl", 0.0, 0.0028, 1.792, 0.0], ["Cl", 0.5, 0.5028, 1.792, 0.0]], "relaxed_in": "r²SCAN+rVV10"}, "bulk_crystal": {"cell": {"a": 3.915, "c": 12.89}, "sites": [["U", "2b", 0, 0, 0.25], ["H", "2c", "1/3", "2/3", 0.25], ["Cl", "4f", "1/3", "2/3", 0.6113]], "relaxed_in": "r²SCAN+rVV10", "starting_structure": "a calculated one from the Open Quantum Materials Database"}}, "ground_state": {"method": "r²SCAN+rVV10", "program": "dft", "energy_above_hull_meV_per_atom": 19, "magnetic_order": "antiferromagnetic"}, "notes_on_the_results": {"notes": ["Those differ slightly, which adds to the error of any difference between the runs, and can by itself fail a check.", "The search for a better stacking stopped, since the crystal's electrons seem to fall to a lower state as soon as the layers slide. In the DFT code a slip of only 0.12 Å ended 2.7 meV per atom lower than the forces and stresses account for, so the crystal's own energy and bands may be those of a higher state. The exfoliation energy and the free layer's values may share that fault.", "The layer's gap comes out indirect, with its valence top at X and its conduction bottom at S, but by under 0.1 eV, too little for the method to settle.", "In HSE06, by the DFT code, at the same positions and without spin–orbit coupling, the layer's gap is 2.50 eV. That is from a start with the d or f orbitals filled another way, which ends 84 meV per atom below the usual start, with no atom moved. The crystal's gap in HSE06 is 2.56 eV.", "In the DFT code's r²SCAN+rVV10, the layer's gap is 0.83 eV with spin–orbit coupling and 1.34 eV without. The run with the coupling was started with the spins along the layer's normal.", "The cell given is the layer's magnetic one, with 2 times the area of its chemical cell.", "The layer keeps about the crystal's gap, which suggests that its f electrons fill the same orbitals. If they don't, the exfoliation energy may be far off.", "The remaining notes are on the crystal's structure and ground state.", "In its magnetic order, a distortion strains the crystal by up to 0.2% and shifts atoms by up to 0.02 Å, which is averaged out in the structure that is given."]}, "run_times": {"this_property": ["r²SCAN+rVV10 single point (16 atoms, 72 k-points, spin-polarised): 18 s on 16 vCPUs (AMD EPYC).", "r²SCAN+rVV10 single point, 2 runs (8 atoms, 24 k-points, spin-polarised, cell with vacuum): 49 to 58 s each on 4 vCPUs (AMD EPYC).", "r²SCAN+rVV10 relaxation in a fixed cell, 3 runs (8 atoms, 24 k-points, spin-polarised, cell with vacuum, 3 steps): 39 to 52 s each on 16 vCPUs (AMD EPYC), summing to 2.2 min.", "r²SCAN+rVV10 single point (16 atoms, 72 k-points, spin-polarised): 19 s on 16 vCPUs (AMD EPYC).", "r²SCAN+rVV10 single point with band energies, 4 runs (8 atoms, 24 k-points, spin-polarised, cell with vacuum): from 32 s (bands at 31 k-points) to 39 s (bands at 45 k-points) on 16 vCPUs, summing to 2.4 min.", "r²SCAN+rVV10 single point with band energies (8 atoms, 16 k-points, bands at 12 k-points, spin-polarised, cell with vacuum): 44 s on 4 vCPUs (AMD EPYC).", "HSE06 single point with band energies, 4 runs (spin-polarised): from 3.2 min (16 atoms, 30 k-points, bands at 2 k-points) to 5.0 min (8 atoms, 18 k-points, bands at 3 k-points) on 16 vCPUs, summing to 17 min.", "PBEsol+U single point, 4 runs (8 k-points, spin-polarised): from 13 s (16 atoms) to 85 s (8 atoms, cell with vacuum) on 4 vCPUs, summing to 2.5 min.", "PBEsol+U search for the lowest filling of the orbitals, 2 runs (8 k-points, spin-polarised, light settings): 16 s (16 atoms) and 78 s (8 atoms, cell with vacuum) on 4 vCPUs.", "r²SCAN+rVV10+SOC single point with band energies, 2 runs (8 atoms, 16 k-points, cell with vacuum): 67 s (bands at 12 k-points) and 83 s (with a search for the band edges over many further k-points) on 16 vCPUs (AMD EPYC).", "Together these used 7.0 vCPU-hours."]}}